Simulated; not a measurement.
{"formula": "K2(H6TeO6)(NO3)2·2H2O", "space_group": "P2_1/c", "property": "a calculation that gave no result", "of": {"calculation": "Bader's analysis"}, "method": {"name": "Bader's analysis, for the crystal as relaxed in r²SCAN", "program": "dft"}, "notes": ["The remaining notes are on the crystal's structure and ground state.", "The gap in r²SCAN is typically 20 to 30% too narrow, by our tests."], "structure": {"cell": {"a": 6.935, "b": 7.103, "c": 13.161, "beta": 100.87}, "sites": [["K", "4e", 0.492, 0.0189, 0.1607], ["N", "4e", 0.3401, 0.0143, 0.3816], ["H", "4e", 0.0184, 0.0625, 0.8161], ["H", "4e", 0.1202, 0.0896, 0.6638], ["H", "4e", 0.0939, 0.6253, 0.1813], ["H", "4e", 0.1773, 0.1921, 0.5097], ["H", "4e", 0.2382, 0.7387, 0.4673], ["Te", "2a", 0, 0, 0], ["O", "4e", 0.0575, 0.6178, 0.6342], ["O", "4e", 0.1304, 0.5069, 0.217], ["O", "4e", 0.1422, 0.219, 0.0612], ["O", "4e", 0.2438, 0.6, 0.474], ["O", "4e", 0.2547, 0.5152, 0.9576], ["O", "4e", 0.3514, 0.177, 0.349], ["O", "4e", 0.409, 0.6213, 0.8408]], "relaxed_in": "r²SCAN", "starting_structure": "a measured one from the Crystallography Open Database"}, "ground_state": {"method": "r²SCAN", "program": "dft", "energy_above_hull_meV_per_atom": 0, "magnetic_order": "none"}, "notes_on_the_results": {"notes": ["The DFT code has no result, since this run didn't finish."]}, "run_times": {"this_calculation": ["r²SCAN single point with Bader charges, stopped by an error, 3 runs (58 atoms, 72 k-points): 4.8 to 5.5 min each on 16 vCPUs (AMD EPYC), summing to 16 min."]}}